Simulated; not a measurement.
{"formula": "BaBiGaO4", "space_group": "P2_1/m", "property": "dielectric response", "method": {"name": "r²SCAN perturbation theory, at 0 K", "program": "dft", "known_error": "In our tests of r²SCAN on salts of Pb or Bi, without spin–orbit coupling, the static permittivity was typically 17% from the measured one and up to 68% (12 crystals), and no electronic permittivity under 10 was compared with a measurement."}, "notes": ["The indices and the reflectance, at normal incidence, hold well below the gap and above the vibrations, and the polarisability is by Clausius and Mossotti's relation. A single permittivity is a mean over directions, and the single index and the reflectance follow from the mean electronic permittivity. The principal indices are listed lowest first, and the birefringence is their spread.", "Tensors have x along a and y in the plane of a and b, and a Born tensor is that of the atom at its site's listed position, with a row for each direction of the field. An element's sites are numbered in the structure's order.", "The listed frequencies are harmonic, at Γ and transverse, with each degenerate set given once. Stability away from Γ wasn't calculated.", "The remaining notes are on the crystal's structure and ground state.", "With spin–orbit coupling a gap in r²SCAN is usually too narrow, so it needn't be nearer the real one than the gap without."], "values": {"static_permittivity": 14.2, "electronic_permittivity": 3.68, "ionic_permittivity": 10.6, "refractive_index": 1.92, "principal_refractive_indices": [1.909, 1.918, 1.928], "birefringence": 0.019, "reflectance_below_the_gap": 0.099, "electronic_polarisability_Å3_per_formula_unit": 14.3, "static_permittivity_tensor": [[8.17, 0, 0.77], [0, 21.5, 0], [0.77, 0, 13.1]], "electronic_permittivity_tensor": [[3.65, 0, 0.01], [0, 3.72, 0], [0.01, 0, 3.68]], "born_charges_e": [{"site": "Ba", "mean": 2.77, "tensor": [[2.66, 0, -0.26], [0, 2.37, 0], [-0.39, 0, 3.29]]}, {"site": "Bi", "mean": 2.98, "tensor": [[2.62, 0, 0.08], [0, 3.17, 0], [0.22, 0, 3.13]]}, {"site": "Ga", "mean": 2.55, "tensor": [[2.63, 0, 0.34], [0, 3.11, 0], [-0.01, 0, 1.91]]}, {"site": "O1", "mean": -2.14, "tensor": [[-2.32, 0, 0.32], [0, -1.63, 0], [0.48, 0, -2.46]]}, {"site": "O2", "mean": -1.93, "tensor": [[-2.31, 0, -0.18], [0, -1.5, 0], [-0.4, 0, -2.0]]}, {"site": "O3", "mean": -2.11, "tensor": [[-1.64, -0.03, -0.15], [0.16, -2.76, -0.92], [0.05, -0.55, -1.94]]}], "infrared_active_frequencies_cm-1": [42, 90, 109, 118, 142, 142, 179, 184, 244, 255, 285, 413, 448, 502, 550, 599, 658, 679], "permittivity_that_each_adds": [2.01, 0.29, 2.57, 1.62, 0.88, 0.28, 0.28, 0.49, 0.16, 0.21, 0.33, 0.22, 0.47, 0.14, 0.36, 0.09, 0.13, 0.03], "other_optical_frequencies_cm-1": [43, 66, 73, 83, 87, 114, 135, 139, 154, 184, 207, 228, 303, 337, 438, 462, 506, 547, 580, 643, 677], "highest_polar_longitudinal_frequency_cm-1": 715}, "structure": {"cell": {"a": 6.38, "b": 5.848, "c": 7.489, "beta": 115.08}, "sites": [["Ba", "2e", 0.2052, 0.25, 0.4677], ["Bi", "2e", 0.3069, 0.25, 0.0352], ["Ga", "2e", 0.78, 0.25, 0.7963], ["O", "2e", 0.9565, 0.25, 0.6596], ["O", "2e", 0.9906, 0.25, 0.061], ["O", "4f", 0.4229, 0.5044, 0.2578]], "relaxed_in": "r²SCAN", "starting_structure": "a calculated one from the Alexandria database"}, "ground_state": {"method": "r²SCAN", "program": "dft", "energy_above_hull_meV_per_atom": 70, "magnetic_order": "none"}, "notes_on_the_results": {"notes": ["Of the 10.6 that the ions add to the mean permittivity, 2.57 comes from the vibration at 109 cm⁻¹ (kinetic energy 86% O), 2.01 from that at 42 cm⁻¹ (57% Ba, 21% O and 19% Bi) and 1.62 from that at 118 cm⁻¹ (40% O, 31% Ga and 19% Bi). The polar vibrations' mean frequency, weighted by what each adds and taken over inverse squares, is 82 cm⁻¹.", "The lowest optical vibration's kinetic energy is 57% Ba, 21% O and 19% Bi, and the highest one's 98% O.", "The structure's symmetry forbids piezoelectricity.", "The remaining notes are on the crystal's structure and ground state.", "Without spin–orbit coupling, a wide gap in r²SCAN of an oxide of Bi is typically within about 10% of the measured edge of absorption."]}, "run_times": {"this_property": ["r²SCAN DFPT Γ-point phonons, permittivity and Born charges with their ground state (14 atoms, 36 k-points, further k-points of its own for the field's response): 78 s on 16 vCPUs (Intel Xeon)."]}}